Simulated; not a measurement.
{"formula": "C2H10Li2N2O8S2", "space_group": "C2/c", "property": "band gap", "method": {"name": "HSE06, without phonons or spin–orbit coupling, but for the values that name the coupling", "program": "dft"}, "notes": ["Coordinates of k are in the reciprocal axes of the conventional cell."], "values": {"band_gap_eV": 7.81, "gap_type": "indirect", "valence_top_at": "zone-boundary point k = (0.5, 0.5, 0)", "conduction_bottom_at": "Γ", "least_direct_gap_eV": 7.88, "least_direct_gap_at": "Γ", "band_gap_with_spin_orbit_eV": 7.81}, "structure": {"cell": {"a": 18.25, "b": 4.819, "c": 10.123, "beta": 99.85}, "sites": [["Li", "8f", 0.2469, 0.0544, 0.1494], ["C", "8f", 0.0127, 0.4904, 0.0753], ["O", "8f", 0.0883, 0.0312, 0.7872], ["O", "8f", 0.1592, 0.0262, 0.0133], ["O", "8f", 0.1639, 0.3658, 0.3674], ["O", "8f", 0.2234, 0.0637, 0.8225], ["N", "8f", 0.0948, 0.4855, 0.6068], ["H", "8f", -0.0024, 0.2912, 0.1148], ["H", "8f", 0.0111, 0.3424, 0.8726], ["H", "8f", 0.113, 0.2926, 0.5827], ["H", "8f", 0.1134, 0.4844, 0.2083], ["H", "8f", 0.1198, 0.3655, 0.0561], ["S", "8f", 0.1574, 0.0576, 0.3705]], "relaxed_in": "r²SCAN+rVV10", "starting_structure": "a measured one from the Crystallography Open Database"}, "ground_state": {"method": "r²SCAN+rVV10", "program": "dft", "energy_above_hull_meV_per_atom": 52, "band_gap_eV": 6.46, "magnetic_order": "none"}, "notes_on_the_results": {"notes": ["Spin–orbit coupling doesn't change the gap in r²SCAN on this structure, and so is taken not to change HSE06's."], "on_the_method": {"known_error": "In our tests on 19 crystals other than halides to which it gave over 6 eV, HSE06 missed the measured gap, mostly an edge of absorption, by 0.65 eV on average, and was usually too narrow."}}, "run_times": {"this_property": ["HSE06 single point with band energies (52 atoms, 15 k-points, bands at 5 k-points): 28 s on 16 vCPUs (AMD EPYC).", "r²SCAN single point, 2 runs (52 atoms): 7 s (25 k-points) and 13 s (96 k-points) on 16 vCPUs (AMD EPYC).", "r²SCAN single point with band energies, 2 runs (52 atoms, 25 k-points): 10 s (bands at 14 k-points) and 18 s (bands at 62 k-points) on 16 vCPUs (AMD EPYC).", "r²SCAN+SOC single point with band energies (52 atoms, 25 k-points, with a search for the band edges over many further k-points): 23 s on 16 vCPUs (AMD EPYC).", "Together these used 26 vCPU-minutes.", "Of these, the runs added for a study of the band edges with spin–orbit coupling (methods run: r²SCAN, r²SCAN+SOC) used 19 vCPU-minutes.", "A calculation may also rest on runs that weren't added for it."]}}